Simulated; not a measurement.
{"formula": "GeSe2", "space_group": "I-42d", "property": "a dopant's or impurity's charge states, levels and formation energy", "of": {"defect": "interstitial Cl"}, "series": ["Guests between the atoms in GeSe2 (I-42d)", "Cl between the atoms in different crystals"], "results": {"r²SCAN+rVV10": {"method": {"name": "r²SCAN+rVV10 supercell at one k-point, searched from several starting structures in PBEsol, corrected for its size, and set against HSE06's band edges, with the energies of the states that are stable or nearly so from a larger supercell of 96 atoms", "program": "VASP 6.6.1 for the supercells and the alignment of the band edges, and our DFT code for the host's permittivities, gap in HSE06 and competing phases, with our own scripts for the search, the relaxations and the size correction", "known_error": "As it's run here, against 10 measured levels of interstitials (all in Si or Ge), this method was 0.08 eV off on average, or 7% of the gap (18% at worst), where guessing mid-gap is 27% off. Any that it didn't find in the gap (2) count as at its edge. That passed our mark. The tests of the method as it's run here weren't blind: the calculation, and our rules for which values count, were refined after results on those cases had been seen, though nothing was fitted to them. Formation energies were checked only for 8 interstitial 3d metals in Si, and were 0.43 eV (16%) from measured ones on average, and mostly too low.", "formation_energies": "They are VASP's, all lowered by 0.04 eV, which is our DFT code's difference from it on single points at a charge of +1, each with its own elements. That is because VASP's PAW files here are lighter."}, "values": {"host_band_gap_in_HSE06_eV": 2.38, "stable_charges": [1, -1], "further_charges_may_be_stable": true, "transition_levels": [{"charges": "+1/-1", "above_valence_band_eV": 1.4, "below_conduction_band_eV": 0.98}], "formation_energy_with_fermi_level_at_valence_band_top_eV": {"+1": 0.89, "0": 2.41, "-1": 3.67}, "formation_energy_with_fermi_level_in_mid_gap_eV": 2.07, "growth_for_these_energies": {"favours_the_defect": "most", "chemical_potentials_from_elements_at_0_K_eV": {"Cl": -1.22}, "in_equilibrium_with": ["elemental Se", "solid GeCl₄ from the Materials Project"]}}, "bader_charges": {"method": "Bader's partition of r²SCAN+rVV10's density in our DFT code, on VASP's structures and spins, in units of e. They are usually much smaller than formal charges.", "by_the_cell's_charge": {"+1": {"guest": -0.51, "nearest_neighbours": [{"element": "Ge", "count": 1, "mean_charge": 1.17, "in_the_perfect_crystal": 1.01}, {"element": "Se", "count": 1, "mean_charge": -0.08, "in_the_perfect_crystal": -0.51}]}, "−1": {"guest": -0.63, "nearest_neighbours": [{"element": "Ge", "count": 1, "mean_charge": 1.16, "in_the_perfect_crystal": 1.01}, {"element": "Se", "count": 1, "mean_charge": -0.47, "in_the_perfect_crystal": -0.5}]}, "−3": {"guest": -0.65, "nearest_neighbours": [{"element": "Ge", "count": 1, "mean_charge": 1.12, "in_the_perfect_crystal": 1.01}, {"element": "Se", "count": 1, "mean_charge": -0.51, "in_the_perfect_crystal": -0.5}]}}}, "second_code": {"method": "Our DFT code repeated the stable states in r²SCAN+rVV10 as single points on VASP's structures and spins, with its own PAW files and its own energies of the elements. It then searched each for a lower electronic state, with the spin free and the atoms held. The structures, the band edges, any change in a larger supercell and any hydrogen-like estimate are taken from the first calculation, so those aren't checked.", "levels_above_valence_band": {"(+1/−1)": {"VASP_eV": 1.4, "dft_eV": 1.39, "difference_as_percent_of_the_gap": -0.1}}, "formation_energy_from_the_elements_in_mid_gap": {"VASP_eV": 0.9, "dft_eV": 0.86, "difference_as_percent": -4.6}, "search_by_charge": {"+1": "It found no state more than 0.05 eV lower.", "−1": "It found no state more than 0.05 eV lower.", "−3": "It found no state more than 0.05 eV lower."}}}, "HSE06": {"method": {"name": "HSE06 supercell at one k-point, with the atoms relaxed from where r²SCAN+rVV10 left them after a search in PBEsol, and also from where the other hybrid did, and corrected for its size, with r²SCAN+rVV10's changes of energy in a larger supercell of 96 atoms", "program": "Our DFT code, after the semilocal runs in VASP 6.6.1, with our own scripts for the search, the relaxations and the size correction", "known_error": "As it's run here, against 9 measured levels of interstitials (all in Si or Ge), this method was 0.13 eV off on average, or 12% of the gap (28% at worst), where guessing mid-gap is 26% off. Any that it didn't find in the gap (2) count as at its edge. That missed our pass mark, since it lacked over a fifth of the levels. It gave no value for 1 more. The tests of the method as it's run here weren't blind: the calculation, and our rules for which values count, were refined after results on those cases had been seen, though nothing was fitted to them."}, "values": {"host_band_gap_eV": 2.45, "stable_charges": null, "transition_levels": [{"charges": "+1/-1", "above_valence_band_eV": 1.45, "below_conduction_band_eV": 0.99}, {"charges": "-1/-3", "above_valence_band_eV": null, "below_conduction_band_eV": null}]}}, "DD-RSH-CAM": {"method": {"name": "DD-RSH-CAM supercell at one k-point, with the atoms relaxed from where r²SCAN+rVV10 left them after a search in PBEsol, and also from where the other hybrid did, and corrected for its size, with r²SCAN+rVV10's changes of energy in a larger supercell of 96 atoms", "program": "Our DFT code, after the semilocal runs in VASP 6.6.1, with our own scripts for the search, the relaxations and the size correction", "known_error": "As it's run here, against 9 measured levels of interstitials (all in Si or Ge), this method was 0.23 eV off on average, or 20% of the gap (54% at worst), and mostly too high, where guessing mid-gap is 26% off. Any that it didn't find in the gap (2) count as at its edge. That missed our pass mark, since it lacked over a fifth of the levels. It gave no value for 1 more. The tests of the method as it's run here weren't blind: the calculation, and our rules for which values count, were refined after results on those cases had been seen, though nothing was fitted to them."}, "values": {"host_band_gap_eV": 2.85, "stable_charges": null, "transition_levels": [{"charges": "+1/-1", "above_valence_band_eV": 1.64, "below_conduction_band_eV": 1.21}, {"charges": "-1/-3", "above_valence_band_eV": null, "below_conduction_band_eV": null}]}}}, "formation_energy_from_the_elements_in_mid_gap": {"about": "The guest comes from its element at 0 K, and any atom that it replaces returns to its own, so no compound limits their chemical potentials. The Fermi level is in the middle of HSE06's gap, and each method has its own lowest charge there. The elements have r²SCAN's structures and magnetic orders in each method, but for weak moments and moves worth under 0.05 eV, and any change that r²SCAN found in a larger supercell is added in each. Unless it's noted otherwise, the r²SCAN and rev-vdW-DF2 values are VASP's, shifted by our DFT code's difference from it on single points in r²SCAN. The HSE06 value comes from the same code and supercells as its levels, with no dispersion forces. The rev-vdW-DF2 value comes from single points in VASP on r²SCAN's structures and spins, at each charge within 0.5 eV of the lowest in r²SCAN. HSE06's and rev-vdW-DF2's formation energies haven't been checked against measurements.", "r²SCAN+rVV10": {"program": "VASP, shifted towards our DFT code", "charge": 1, "energy_eV": 0.86}, "HSE06": {"no_value": "It isn't settled in this method."}, "rev-vdW-DF2": {"program": "VASP, shifted towards our DFT code", "charge": 1, "energy_eV": 0.52}, "agreement": {"on_the_sign": "they agree", "spread_eV": 0.34, "spread_as_percent_of_the_mean_size": 49}}, "explaining_quantities": {"about": "These are for the first supercell, and the charges that came out stable, except those whose energy is only an estimate. Each functional relaxes from the last one's structure, and stops once it's predicted to gain under 8 meV more (16 in r²SCAN, after its first step), so distances may be a few hundredths of an Å off its own minimum, or still the last one's. One k-point can split bonds that should be equal, by as much as 6% for a soft centre in a narrow gap, and so a splitting of that size doesn't show a real distortion. A guest's move off its site may be false too. Orbitals are Kohn–Sham ones at the supercell's one k-point, which misses the band edges, and count from that functional's own valence-band top with no correction for the cell's charge, so they aren't transition levels. The nearest atoms needn't all be bonded.", "host_band_edges_on_r²SCAN+rVV10's_structure_with_the_mean_potentials_aligned": {"r²SCAN+rVV10": {"valence_band_top_eV": 0.0, "conduction_band_bottom_eV": 1.8}, "HSE06": {"valence_band_top_eV": -0.28, "conduction_band_bottom_eV": 2.09}}, "host_static_permittivity_in_r²SCAN_principal_values": [9.4, 9.4, 10.5], "r²SCAN+rVV10": {"moments_and_shares": "within VASP's atomic spheres", "by_charge": {"+1": {"nearest_atoms_Å": {"Ge": [2.23, 3.38], "Se": [2.71, 3.18]}, "largest_move_of_a_host_atom_Å": 1.75, "the_cell's_moment_μB": 0, "highest_filled_orbital": {"eV": -0.06, "percent_on_the_guest": 1}, "lowest_empty_orbital": {"eV": 1.49, "percent_on_the_guest": 4}}, "-3": {"is_settled": false, "nearest_atoms_Å": {"Ge": [2.34, 3.0], "Se": [2.8, 3.06]}, "largest_move_of_a_host_atom_Å": 1.22, "the_cell's_moment_μB": 0, "highest_filled_orbital": {"eV": 0.64, "percent_on_the_guest": 1}, "lowest_empty_orbital": {"eV": 1.86, "percent_on_the_guest": 2}}}}, "HSE06": {"moments_and_shares": "Hirshfeld's and Voronoi's, in our DFT code", "by_charge": {"+1": {"is_settled": false, "nearest_atoms_Å": {"Ge": [2.22], "Se": [2.7, 3.2, 3.36]}, "largest_move_of_a_host_atom_Å": 1.77, "the_cell's_moment_μB": 0, "highest_filled_orbital": {"eV": -0.09, "percent_on_the_guest": 1}, "lowest_empty_orbital": {"eV": 2.09, "percent_on_the_guest": 4}}, "-3": {"is_settled": false, "nearest_atoms_Å": {"Ge": [2.33, 3.01], "Se": [2.83, 3.08]}, "largest_move_of_a_host_atom_Å": 1.28, "the_cell's_moment_μB": 0, "highest_filled_orbital": {"eV": 0.9, "percent_on_the_guest": 0}, "lowest_empty_orbital": {"eV": 2.47, "percent_on_the_guest": 3}}}}, "DD-RSH-CAM": {"moments_and_shares": "Hirshfeld's and Voronoi's, in our DFT code", "by_charge": {"+1": {"is_settled": false, "nearest_atoms_Å": {"Ge": [2.21], "Se": [2.7, 3.2, 3.36]}, "largest_move_of_a_host_atom_Å": 1.78, "the_cell's_moment_μB": 0, "highest_filled_orbital": {"eV": -0.08, "percent_on_the_guest": 1}, "lowest_empty_orbital": {"eV": 2.48, "percent_on_the_guest": 4}}, "-3": {"is_settled": false, "nearest_atoms_Å": {"Ge": [2.31, 3.0], "Se": [2.83, 3.08]}, "largest_move_of_a_host_atom_Å": 1.27, "the_cell's_moment_μB": 0, "highest_filled_orbital": {"eV": 0.99, "percent_on_the_guest": 0}, "lowest_empty_orbital": {"eV": 2.89, "percent_on_the_guest": 3}}}}}, "structure": {"host": {"relaxed_in": "r²SCAN+rVV10", "relaxed_by": "our DFT code", "cell": {"a": 5.793, "c": 9.642}, "sites": [["Ge", "4a", 0, 0, 0], ["Se", "8d", 0.2477, 0.25, 0.125]], "starting_structure": "a calculated one from the Materials Project"}, "defect_in_r²SCAN+rVV10": {"supercell_vectors_Å": [[-11.586, 0.0, 0.0], [0.0, -11.586, 0.0], [-5.793, -5.793, 9.642]], "the_16_nearest_atoms_from_the_guest_by_charge_Å": {"+1": [["Ge", 0.92, 1.41, -1.47], ["Se", -2.4, -0.04, -1.25], ["Se", 2.04, 0.05, 2.44], ["Ge", -3.02, 1.35, 0.71], ["Se", -1.26, 2.62, 1.77], ["Se", 2.18, -0.06, -2.81], ["Se", 1.94, -2.98, -0.06], ["Se", 2.11, 2.93, -0.13], ["Se", -1.09, -2.8, 2.03], ["Se", -0.78, 2.72, -2.48], ["Ge", 3.43, 1.45, 1.16], ["Se", -0.82, -2.91, -2.57], ["Ge", 0.58, -1.48, -3.84], ["Ge", -2.57, -1.41, 3.26], ["Se", -1.08, 0.02, 4.42], ["Ge", 0.55, -4.41, -1.34]], "-1": [["Ge", -1.18, -1.95, 0.57], ["Se", 0.17, 2.58, -1.04], ["Se", -0.26, -1.3, 2.72], ["Se", -2.94, -0.76, -0.6], ["Ge", 1.57, -1.96, -1.93], ["Se", 3.15, -0.6, -0.8], ["Se", 0.14, -0.61, -3.28], ["Ge", -1.31, 0.81, 2.97], ["Se", 0.17, -3.43, -0.72], ["Se", -2.61, 2.22, 1.57], ["Se", 2.93, 2.3, 1.49], ["Ge", -1.27, 3.79, 0.39], ["Se", -2.76, 2.15, -3.11], ["Se", 0.14, 2.3, 4.12], ["Ge", 1.57, 0.88, -4.43], ["Se", -2.69, -3.71, 1.52]], "-3, not settled": [["Ge", -1.07, 1.9, -0.85], ["Se", 0.33, -2.61, 0.96], ["Ge", 1.49, 1.83, 1.85], ["Se", -0.06, 0.99, -2.9], ["Se", -2.99, 0.86, 0.2], ["Se", 3.18, 0.52, 0.77], ["Se", 0.21, 0.53, 3.31], ["Se", 0.2, 3.35, 0.54], ["Ge", -1.29, -1.05, -3.13], ["Se", -2.53, -2.24, -1.5], ["Ge", -1.12, -3.84, -0.44], ["Se", 3.0, -2.33, -1.73], ["Se", -2.66, -2.25, 2.84], ["Se", 2.98, 3.43, -1.67], ["Se", -2.51, 3.7, -1.93], ["Ge", 1.8, -4.03, 2.07]]}}}, "notes": {"on all the methods": ["Charges from +1 to −3 were calculated, in a supercell of 48 atoms whose images lie 11.6 Å apart. There, at one mean-value k-point, away from Γ, VASP relaxed 93 defect structures with PBEsol, and then, with r²SCAN+rVV10, the best at each charge that the defect held. A relaxation stops, often at its first step in the second functional, once it is predicted to gain under 4 meV more in the first or 8 meV in the second (16 after its first step), and that gain is counted. One that runs out of steps may have up to 50 meV left. The size correction (after Kumagai and Oba) uses a static permittivity of 9.4 to 10.5 by axis. Of the structures in PBEsol, 60 began from random places, at charges of +1, 0, −1, −2 and −3, and seven of these came to no usable end. Where PBEsol left other forms near the best there, the lowest few were relaxed in r²SCAN+rVV10 too. Last, eight in PBEsol began from the best structure of a nearby charge. That stage found no clearly lower state that is counted. Since the first supercell's size can decide between close structures, ten more of them, at charges of +1, −1, −2 and −3, were relaxed in r²SCAN+rVV10 in a larger one too. So were four that came of relaxing a winner's structure at a nearby charge in the first supercell, at charges of 0, −1, −2 and −3. For the charge −2 such a structure lies 0.27 eV (11% of HSE06's gap) below the earlier choice there, and 0.04 eV below it in the first supercell. It takes that one's place in both cells. For the charge −3 such a structure lies 0.20 eV (9% of HSE06's gap) below the earlier choice there, and 0.16 eV above it in the first supercell. It takes that one's place in both cells. Of those, one gave no usable comparison. A structure that was replaced didn't go on to the hybrids, in which it could be the lower.", "Only its likeliest places and some random ones were calculated, so a lower one may have been missed.", "A guest that takes a host atom's site, and leaves that atom between the others, can count as this defect too, but the search often misses such forms. The values aren't compared with those of the two as separate defects, which may cost less.", "Only the nearest neighbours are listed, so longer bonds may be left out.", "Every value leaves out spin–orbit coupling, which in r²SCAN+rVV10 narrows the host's gap by 0.06 eV (4%).", "The host was relaxed with its symmetry kept. On a coarser k-mesh that both codes took, VASP's gap with the supercell's PAW files differs from our DFT code's in HSE06 by +0.000 eV (+0.0%), and in DD-RSH-CAM by −0.019 eV (−0.7%).", "DD-RSH-CAM's share of exact exchange comes from the electronic permittivity in r²SCAN, and wasn't made self-consistent. Fitted to the screening in the random-phase approximation on r²SCAN's bands, its inverse range is 1.19 Å⁻¹.", "The search can still miss a lower structure. In 91 settled defects of a random sample, twelve further random starting structures at each charge that they held lowered the least energy at some Fermi level by over 0.1 eV in 11, in r²SCAN's first supercell. The median of those falls was 0.4 eV (17% of the gap), and the largest 1.9 eV. Counting unstable charges too, 27 of 424 states fell by over 0.1 eV. This record's values include no such further random structures.", "To scale any error here, 0.1 eV is 4.2% of this crystal's gap in HSE06. The tests and other runs of ours that the methods' notes cite mostly used earlier builds of the programs."], "on r²SCAN+rVV10": ["Aligned by the mean electrostatic potential, HSE06's valence-band top lies 0.28 eV below r²SCAN+rVV10's, and its conduction-band bottom 0.29 eV above r²SCAN+rVV10's, whose gap is 1.80 eV with the supercell's settings. Unless it is said below, a deep level stays put while those edges move, so its depth changes by that edge's shift.", "With r²SCAN+rVV10, VASP also relaxed the states that are stable or nearly so in a larger supercell, of 96 atoms whose images lie 15.1 Å apart, and corrected them likewise. That changed their energies by +0.06 eV at +1, +0.24 eV at 0, +0.21 eV at −1, +0.06 eV at −2 and +0.01 eV at −3. The results include those changes, while the structures and the relaxation that follows a capture are the first cell's. Any other charge takes the change of the nearest one that was repeated, or of that one's earlier structure where the larger cell chose another. Not all of that is settled. A still larger cell might move (−1/−3) by up to as much again, either way.", "The level (+1/−1) takes more than one electron at once (negative U), and there the charge 0 lies 0.13 eV higher.", "At a charge of +1, it has 1 Ge at 2.23 Å and 1 Se at 2.71 Å, and one Se atom has moved 1.7 Å away from it, and two Se have formed a bond of 2.40 Å.", "From its element at 0 K, whatever else that would form, it costs 1.22 eV less.", "The atoms then rearrange, by 18.9 amu^½ Å in mass-weighted distance, and give 0.72 eV to phonons, so the emission peaks at 0.55 eV. Of that relaxation, 0.06 eV is the correction for the cell's size, mostly for the ions' polarisation beyond it. The motion and its forces are only those within the cell. An atom moves by 1.5 Å or more, even to the nearest copy of the final structure. Any error in HSE06's gap passes into these energies. So this capture's relaxation probably includes a step from one well to another, which one pair of parabolas doesn't describe, and no phonon energy, Huang–Rhys factor, barrier or width is given. That isn't among the levels above, since the state at a charge of 0 misses being stable by 0.13 eV where it comes nearest. In our tests of an earlier version of this method in GaN, emission peaks were 0.15 to 0.9 eV too low, or 4 to 26% of its gap.", "At a charge of −3 at least one starting structure didn't settle, or moved atoms too far out for this cell, and is left out. At a charge of −3 even the tetrahedra far from the defect turn, though they keep their bonds, so the energy there depends more than usual on the cell's size.", "At a charge of −3, but for the move of the conduction-band bottom to HSE06's, electrons are bound hardly more deeply than in the perfect crystal, if at all, and may lie on the host. So that charge isn't counted. Whether a charge more negative than −1 is stable isn't known, since that turns on an energy that this method can't give.", "These numbers aren't settled, and are only for information. With the Fermi level at the valence-band top, the formation energy came out at 5.97 eV at a charge of −2 and 8.07 eV at −3. Counted from the valence-band top, the runs put the level (−1/−3) at 2.20 eV.", "Cl₂ is taken as no richer than at 1000 K and 1 bar, and all else is at 0 K.", "The chemical potentials rest on energies at 0 K in r²SCAN+rVV10, by our DFT code, of the elements, the host and any competing phases, each relaxed within its symmetry and searched for lower magnetic states in small cells. Those phases were picked from lists of known and predicted crystals by earlier calculations and learned potentials' estimates, so one may have been missed. Unmeasured cells that seem to be only the host with a little of the guest weren't counted.", "The potentials depend on a compound that is made of molecules, and is counted as a solid at 0 K. If it's a gas in a real growth, the defect's cost could differ by an eV or more."], "on HSE06": ["Our DFT code then relaxed the perfect cell and six of the defect's structures in HSE06, on the same lattice but without dispersion forces. The perfect cell's atoms moved by up to 0.02 Å, which gained 0.05 eV, and the defect's structures were given the same moves beforehand. The valence-band top and the gap of 2.44 eV are HSE06's by our DFT code for the crystal's own cell, whose atoms were relaxed likewise, but on a k-mesh and with its symmetry kept. That widened the gap by 0.07 eV.", "The study in r²SCAN has these doubts. At a charge of −3, but for the move of the conduction-band bottom to HSE06's, electrons are bound hardly more deeply than in the perfect crystal, if at all, and may lie on the host. So that charge isn't counted. Whether a charge more negative than −1 is stable isn't known, since that turns on an energy that this method can't give. The hybrid started only from its structures and what those became in the other hybrid, so a level beside a charge of −3 isn't settled here either.", "At each structure's end our DFT code searched for a lower electronic state, with the net spin free. The atoms were held in that search, so it can miss a state that is lower only once they have moved. For the states that count it found none more than 0.03 eV lower.", "At a charge of −3 the defect was also relaxed from the structure and spin that it has in DD-RSH-CAM, which gave the state that counts, whose gain on relaxing is from there.", "With r²SCAN+rVV10, VASP also relaxed the states that are stable or nearly so in a larger supercell, of 96 atoms whose images lie 15.1 Å apart, and corrected them likewise. That changed their energies by +0.06 eV at +1, +0.24 eV at 0, +0.21 eV at −1, +0.06 eV at −2 and +0.01 eV at −3. HSE06 wasn't run in that cell, and its energies at those charges are given the same changes. A still larger cell might move a level by up to as much again, either way. Any other charge takes the change of the nearest one that was repeated, or of that one's earlier structure where the larger cell chose another.", "As the Fermi level rises through the gap, the defect's charge seems to go from +1 to −1, then −3. (+1/−1) lies 1.45 eV above the valence-band top and 0.99 eV below the conduction-band bottom. It takes more than one electron at once (negative U), and there the charge 0 lies 0.16 eV higher. (−1/−3) isn't settled, and came out 2.31 eV above the valence-band top and 0.13 eV below the conduction-band bottom. It takes more than one electron at once (negative U), and there the charge −2 lies 0.18 eV higher.", "Counting from the valence-band top, the study from r²SCAN+rVV10's energies, in HSE06's gap of 2.38 eV on r²SCAN's structure, has (+1/−1) at 1.39 eV; (−1/−3) at 2.20 eV. Not all of that study's levels are settled.", "At a charge of +1, it has 1 Ge at 2.22 Å and 1 Se at 2.70 Å, and one Se atom has moved 1.8 Å away from it, and two Se have formed a bond of 2.39 Å.", "The defect's own relaxation in HSE06 gained 0.03 eV at +1, 0.04 eV at 0, 0.02 eV at −1, 0.03 eV at −2 and 0.01 eV at −3.", "The following capture's numbers are only for information, and aren't settled, since one of its two states isn't counted as stable. At a charge of −1 the defect can capture a hole from the valence-band top, which frees 1.29 eV. The atoms then rearrange, by 19.9 amu^½ Å in mass-weighted distance, and give 0.88 eV to phonons, so the emission peaks at 0.41 eV. Of that relaxation, 0.06 eV is the correction for the cell's size, mostly for the ions' polarisation beyond it. The motion and its forces are only those within the cell. An atom moves by 1.5 Å or more, even to the nearest copy of the final structure. Any error in HSE06's gap passes into these energies. So this capture's relaxation probably includes a step from one well to another, which one pair of parabolas doesn't describe, and no phonon energy, Huang–Rhys factor, barrier or width is given. This capture is at the level (0/−1), 1.29 eV above the valence-band top and 1.15 eV below the conduction-band bottom. That isn't among the levels above, since the state at a charge of 0 misses being stable by 0.16 eV where it comes nearest. In that state, with one unpaired electron and 46% of the atoms' spin on one Se, it has 1 Ge at 2.17 Å, and one Se atom has moved 1.5 Å away from it, and two Se have formed a bond of 2.70 Å.", "At a charge of −3 at least one starting structure didn't settle, or moved atoms too far out for this cell, and is left out. At a charge of −3 even the tetrahedra far from the defect turn, though they keep their bonds, so the energy there depends more than usual on the cell's size. That near the conduction-band bottom, and at so high a charge, (−1/−3) may not lie in the gap at all, given the error of the correction for the cell's size.", "HSE06 often makes so wide a gap too narrow, by a few tenths of an eV or, in the widest, by over 2 eV, so levels may lie further from one edge or both than is given, and one just inside the true gap may be missed."], "on DD-RSH-CAM": ["Our DFT code then relaxed the perfect cell and six of the defect's structures in DD-RSH-CAM, on the same lattice but without dispersion forces. The perfect cell's atoms moved by up to 0.02 Å, which gained 0.07 eV, and the defect's structures were given the same moves beforehand. The valence-band top and the gap of 2.85 eV are DD-RSH-CAM's by our DFT code for the crystal's own cell, whose atoms were relaxed likewise, but on a k-mesh and with its symmetry kept. That widened the gap by 0.09 eV. DD-RSH-CAM's share of exact exchange falls from 100% at short range to 14% at long range, which is the inverse of the crystal's electronic permittivity, and is half way between at 0.4 Å.", "The study in r²SCAN has these doubts. At a charge of −3, but for the move of the conduction-band bottom to HSE06's, electrons are bound hardly more deeply than in the perfect crystal, if at all, and may lie on the host. So that charge isn't counted. Whether a charge more negative than −1 is stable isn't known, since that turns on an energy that this method can't give. The hybrid started only from its structures and what those became in the other hybrid, so a level beside a charge of −3 isn't settled here either.", "At each structure's end our DFT code searched for a lower electronic state, with the net spin free. The atoms were held in that search, so it can miss a state that is lower only once they have moved. For the states that count it found none more than 0.03 eV lower.", "At a charge of −3 the defect was also relaxed from the structure and spin that it has in HSE06, which gave no clearly lower state that it holds tightly.", "With r²SCAN+rVV10, VASP also relaxed the states that are stable or nearly so in a larger supercell, of 96 atoms whose images lie 15.1 Å apart, and corrected them likewise. That changed their energies by +0.06 eV at +1, +0.24 eV at 0, +0.21 eV at −1, +0.06 eV at −2 and +0.01 eV at −3. DD-RSH-CAM wasn't run in that cell, and its energies at those charges are given the same changes. A still larger cell might move a level by up to as much again, either way. Any other charge takes the change of the nearest one that was repeated, or of that one's earlier structure where the larger cell chose another.", "As the Fermi level rises through the gap, the defect's charge seems to go from +1 to −1, then −3. (+1/−1) lies 1.64 eV above the valence-band top and 1.21 eV below the conduction-band bottom. It takes more than one electron at once (negative U), and there the charge 0 lies 0.16 eV higher. (−1/−3) isn't settled, and came out 2.58 eV above the valence-band top and 0.27 eV below the conduction-band bottom. It takes more than one electron at once (negative U), and there the charge −2 lies 0.18 eV higher.", "Counting from the valence-band top, the study from r²SCAN+rVV10's energies, in HSE06's gap of 2.4 eV, has (+1/−1) at 1.39 eV; (−1/−3) at 2.20 eV. That puts (+1/−1) 0.98 eV and (−1/−3) 0.18 eV below HSE06's conduction-band bottom. Not all of that study's levels are settled.", "At a charge of +1, it has 1 Ge at 2.21 Å, and one Se atom has moved 1.8 Å away from it, and two Se have formed a bond of 2.38 Å. At a charge of −3, it has 1 Ge at 2.31 Å, and one Se atom has moved 1.3 Å away from it.", "The defect's own relaxation in DD-RSH-CAM gained 0.03 eV at +1, 0.04 eV at 0, 0.02 eV at −1, 0.03 eV at −2 and 0.10 eV at −3.", "The following capture's numbers are only for information, and aren't settled, since one of its two states isn't counted as stable. At a charge of −1 the defect can capture a hole from the valence-band top, which frees 1.48 eV. The atoms then rearrange, by 19.9 amu^½ Å in mass-weighted distance, and give 0.88 eV to phonons, so the emission peaks at 0.60 eV. Of that relaxation, 0.07 eV is the correction for the cell's size, mostly for the ions' polarisation beyond it. The motion and its forces are only those within the cell. An atom moves by 1.5 Å or more, even to the nearest copy of the final structure. Any error in DD-RSH-CAM's gap passes into these energies. So this capture's relaxation probably includes a step from one well to another, which one pair of parabolas doesn't describe, and no phonon energy, Huang–Rhys factor, barrier or width is given. This capture is at the level (0/−1), 1.48 eV above the valence-band top and 1.37 eV below the conduction-band bottom. That isn't among the levels above, since the state at a charge of 0 misses being stable by 0.16 eV where it comes nearest. In that state, with one unpaired electron and 48% of the atoms' spin on one Se, it has 1 Ge at 2.16 Å, and one Se atom has moved 1.5 Å away from it, and two Se have formed a bond of 2.71 Å.", "At a charge of −3 at least one starting structure didn't settle, or moved atoms too far out for this cell, and is left out. At a charge of −3 even the tetrahedra far from the defect turn, though they keep their bonds, so the energy there depends more than usual on the cell's size. That near the conduction-band bottom, and at so high a charge, (−1/−3) may not lie in the gap at all, given the error of the correction for the cell's size."]}, "run_times": ["HSE06 single point, with a search for lower states, in our DFT code, 2 runs (48 to 49 atoms): 266 to 1,528 s each on 8 vCPUs (AMD EPYC, Intel Xeon).", "HSE06 relaxation, with a search for lower states, in our DFT code, 8 runs (48 to 49 atoms): 317 to 1,494 s each on 8 vCPUs (AMD EPYC, Intel Xeon).", "HSE06 band edges of the host in our DFT code, 2 runs (6 atoms): 18 to 33 s each on 16 vCPUs (AMD EPYC, Intel Xeon).", "HSE06 relaxation of the host's own cell in our DFT code (6 atoms): 11 s on 8 vCPUs (AMD EPYC).", "DD-RSH-CAM single point, with a search for lower states, in our DFT code, 2 runs (48 to 49 atoms): 373 to 2,777 s each on 8 vCPUs (AMD EPYC, Intel Xeon).", "DD-RSH-CAM relaxation, with a search for lower states, in our DFT code, 9 runs (48 to 49 atoms): 350 to 3,776 s each on 8 vCPUs (AMD EPYC, Intel Xeon).", "DD-RSH-CAM band edges of the host in our DFT code, 2 runs (6 atoms): 20 to 39 s each on 16 vCPUs (AMD EPYC, Intel Xeon).", "DD-RSH-CAM relaxation of the host's own cell in our DFT code (6 atoms): 17 s on 8 vCPUs (AMD EPYC).", "HSE06 single point of a reference in our DFT code (2 atoms): 5 s on 8 vCPUs (AMD EPYC).", "r²SCAN+rVV10 single point, with a search for lower states, in our DFT code, 4 runs (48 to 49 atoms): 41 to 343 s each on 8 vCPUs (AMD EPYC, Intel Xeon).", "r²SCAN+rVV10 single point of a reference in our DFT code (2 atoms): 4 s on 8 vCPUs (AMD EPYC)."]}